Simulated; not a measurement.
{"formula": "Rb2KVCl6", "space_group": "C2/m", "property": "relaxed structure and formation energy", "method": {"name": "r²SCAN+U+rVV10 (U = 1 eV on V)", "program": "dft", "known_error": "On oxides and halides with a U in our tests, it missed measured formation enthalpies by 0.03 eV per atom and volumes by 2% on average. Its competing phases and elements may have used any of our builds. Put on one zero, their energies agreed within 0.13 meV per atom in nine of ten, but about one magnetic run in fifty ended in another state."}, "notes": ["A learned potential took the relaxation's first steps, and DFT finished it. No distortion of lower symmetry was looked for, except any that an order of spins or orbitals brings, so the crystal may be unstable against one.", "The hull is built from a list of measured and predicted phases of these elements, in the same method. Most of those were relaxed by a learned potential and then loosely by DFT, which in a few left the potential's cell as it was.", "The energies of the metals with a U, and of O₂, F₂ and Cl₂, each have a shift that is fitted to measured formation enthalpies.", "A label such as Cl1 counts that element's sites, in the structure's order.", "The formation energy is relative to bcc Rb, bcc K, V's fitted energy and Cl₂'s fitted energy.", "Our list of phases has no other structure of this formula, so none was compared.", "In our tests on five chlorides and bromides, the gap in r²SCAN with a U was up to 1.5 eV too narrow.", "r²SCAN+U+rVV10 can choose the wrong magnetic order, or give one to a crystal that really has none.", "With a U, an order of the d orbitals can distort a crystal far more than it really does."], "caution": "Some of these results are doubtful; see the notes after them.", "values": {"formation_energy_eV_per_atom": -1.982, "energy_above_hull_meV_per_atom": 20, "band_gap_eV": 1.58, "gap_is_direct": false, "least_direct_gap_eV": 1.67, "density_g_per_cm3": 2.73, "volume_Å3_per_atom": 28.86, "magnetic_order": "ferromagnetic", "kind_of_order_is_decided_in_this_method": false, "net_moment_μB_per_formula_unit": 2.0, "dimensions_of_bonding": 3, "is_polar": false, "nearest_neighbours_Å": {"V–Cl": 2.39, "K–Cl": 2.96, "Rb–Cl": 3.31}, "neighbours": {"Rb": "9 Cl at 3.31 to 3.87 Å [3 more Cl at 4.33 to 4.38 Å]", "K": "6 Cl (2 at 2.96 and 4 at 2.97 Å) [KCl₆ octahedron, angles 81 to 99°]", "V": "6 Cl (4 at 2.39 and 2 at 2.40 Å) [VCl₆ octahedron]", "Cl1": "1 V at 2.40 Å, 1 K at 2.96 Å and 3 Rb (1 at 3.31 and 2 at 3.67 Å)", "Cl2": "1 V at 2.39 Å, 1 K at 2.97 Å and 3 Rb (1 at 3.31, 1 at 3.43 and 1 at 3.87 Å)"}, "lowest_mixture_of_other_formulas": [{"formula": "Rb3VCl6", "space_group": "P2_1/c", "share_of_atoms": 0.667, "formation_energy_eV_per_atom": -2.007, "structure_is_by_analogy": true}, {"formula": "K3VCl6", "space_group": "P2_1/c", "share_of_atoms": 0.333, "formation_energy_eV_per_atom": -1.991, "structure_is_by_analogy": true}], "energy_above_that_mixture_meV_per_atom": 20}, "structure": {"cell": {"a": 12.546, "b": 7.233, "c": 7.646, "beta": 123.71}, "sites": [["Rb", "4i", 0.2413, 0, 0.7388], ["K", "2a", 0, 0, 0], ["V", "2d", 0, 0.5, 0.5], ["Cl", "4i", 0.2813, 0, 0.2044], ["Cl", "8j", 0.0468, 0.2672, 0.3304]], "relaxed_in": "r²SCAN+U+rVV10 (U = 1 eV on V)", "before_relaxation": {"source": "a calculated one from the Alexandria database", "space_group": "Fm-3m", "cell": {"a": 10.746}, "sites": [["Rb", "8c", 0.25, 0.25, 0.25], ["K", "4a", 0, 0, 0], ["V", "4b", 0.5, 0.5, 0.5], ["Cl", "24e", 0.2775, 0, 0]]}}, "notes_on_the_results": {"notes": ["Another state ties with parallel spins, which are shown by convention.", "The crystal's relaxation moved far from the starting structure.", "The crystal's relaxation began in space group Fm-3m with 10 atoms in the primitive cell, and didn't keep that symmetry.", "The magnetic order is undecided, since the lowest states are too close to rank with confidence. The spins lie 7.2 Å or more apart and hardly couple, so they would be paramagnetic at all but the lowest temperatures.", "The gap depends on the order: in r²SCAN+U+rVV10 and on the same k-points, another state, with opposed spins and no net moment, has a gap that is 0.05 eV wider.", "Occupations of the d shells' natural orbitals, out of 1 for each spin, with U = 1 eV on V: V, majority 0.99 × 2, 0.28 × 2, 0.13 and minority 0.23 × 2, 0.09, 0.07 × 2.", "The electrons with a U may settle in several states, and this is the lowest that a search found in this cell. The orbitals with a U have less symmetry than the starting structure, and the atoms were free to follow.", "The band gap is indirect, from the zone-boundary point k = (0.5, 0.5, −0.5) to Γ. Both edges of the gap belong to the majority spin. The least direct gap within one spin lies at the zone-boundary point k = (0, 0, 0.5). Here k is in the reciprocal axes of the conventional cell."]}, "run_times": {"relaxation_and_ground_state": ["The learned potential PET-OMat, first guess at the structure, which DFT may not use (10 atoms): 14 s on 4 vCPUs (AMD EPYC).", "r²SCAN+U+rVV10 single point, 2 runs (10 atoms, 3×3×3 k-mesh, spin-polarised): 35 to 38 s each on 4 vCPUs (Intel Xeon).", "r²SCAN+U+rVV10 search for the lowest filling of the orbitals, 3 runs (10 atoms, 2×2×2 k-mesh, spin-polarised, light settings): 16 s to 2.1 min each on 4 vCPUs (Intel Xeon), summing to 3.5 min.", "r²SCAN+U+rVV10 single point, 12 runs (10 atoms): from 9 s to 23 s (both of those: 3×3×3 k-mesh, spin-polarised) on 4 vCPUs (Intel Xeon), summing to 2.8 min.", "r²SCAN+U+rVV10 single point, 7 runs (spin-polarised): from 10 s (20 atoms, 24 k-points, light settings) to 25 s (20 atoms, 72 k-points) on 16 vCPUs (Intel Xeon), summing to 92 s.", "r²SCAN+U+rVV10 relaxation, 3 runs (10 atoms, 3×3×3 k-mesh, spin-polarised): from 20 s (5 steps) to 60 s (9 steps) on 4 vCPUs (Intel Xeon), summing to 1.8 min.", "r²SCAN+U+rVV10 single point with band energies, 2 runs (10 atoms, 144 k-points, spin-polarised): 27 s (bands at 49 k-points) and 29 s (bands at 85 k-points) on 16 vCPUs (Intel Xeon).", "Together these used 78 vCPU-minutes."]}}